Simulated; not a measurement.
{"formula": "La3BO3N2", "space_group": "Pnma", "property": "electric field gradients and quadrupole couplings", "method": {"name": "r²SCAN", "program": "dft", "known_error": "In our tests on 74 crystals, 83 quadrupole couplings of various elements lay typically 10% from the measured ones, and within 25% four times in five, though small ones can be far off."}, "notes": ["The gradients are for atoms at rest. Vzz is the tensor's principal value of largest size. A coupling is the size of eQVzz/h, for the isotope's tabulated quadrupole moment Q (Stone, IAEA, INDC(NDS)-0833, 2021). A site's number counts its element's sites in the structure's order.", "The remaining notes are on the crystal's structure and ground state.", "The gap in r²SCAN is typically 20 to 30% too narrow, by our tests."], "caution": "Some of these results are doubtful; see the notes after them.", "values": {"sites": {"La1": {"Vzz_1e21_V_per_m2": -15.9, "asymmetry": 0.51, "isotope": "139La", "quadrupole_coupling_size_MHz": 79.2, "highest_NQR_line_MHz": 16.5}, "La2": {"Vzz_1e21_V_per_m2": -13.8, "asymmetry": 0.73, "isotope": "139La", "quadrupole_coupling_size_MHz": 68.5, "highest_NQR_line_MHz": 13.9}, "La3": {"Vzz_1e21_V_per_m2": -19.7, "asymmetry": 0.23, "isotope": "139La", "quadrupole_coupling_size_MHz": 98.3, "highest_NQR_line_MHz": 21.0}, "B": {"Vzz_1e21_V_per_m2": 2.24, "asymmetry": 0.57, "Vzz_axis": "along b", "isotope": "11B", "quadrupole_coupling_size_MHz": 2.2, "highest_NQR_line_MHz": 1.16}, "O1": {"Vzz_1e21_V_per_m2": -5.23, "asymmetry": 0.47, "isotope": "17O", "quadrupole_coupling_size_MHz": 3.24, "highest_NQR_line_MHz": 0.935}, "O2": {"Vzz_1e21_V_per_m2": -1.48, "asymmetry": 0.18, "isotope": "17O", "quadrupole_coupling_size_MHz": 0.917, "highest_NQR_line_MHz": 0.273}, "O3": {"Vzz_1e21_V_per_m2": -2.33, "asymmetry": 0.15, "isotope": "17O", "quadrupole_coupling_size_MHz": 1.45, "highest_NQR_line_MHz": 0.432}, "N1": {"Vzz_1e21_V_per_m2": 2.67, "asymmetry": 0.5, "isotope": "14N", "quadrupole_coupling_size_MHz": 1.32, "highest_NQR_line_MHz": 1.16}, "N2": {"Vzz_1e21_V_per_m2": 2.36, "asymmetry": 0.99, "isotope": "14N", "quadrupole_coupling_size_MHz": 1.17, "highest_NQR_line_MHz": 1.16}}}, "structure": {"cell": {"a": 12.721, "b": 3.706, "c": 11.029}, "sites": [["La", "4c", 0.1146, 0.25, 0.1101], ["La", "4c", 0.1275, 0.25, 0.7253], ["La", "4c", 0.3844, 0.25, 0.9172], ["B", "4c", 0.2902, 0.25, 0.4181], ["O", "4c", 0.4032, 0.25, 0.4211], ["O", "4c", 0.4464, 0.25, 0.7102], ["O", "4c", 0.4668, 0.25, 0.1102], ["N", "4c", 0.2329, 0.25, 0.5319], ["N", "4c", 0.2384, 0.25, 0.3002]], "relaxed_in": "r²SCAN", "starting_structure": "a calculated one from the Materials Project"}, "ground_state": {"method": "r²SCAN", "program": "dft", "energy_above_hull_meV_per_atom": 7, "magnetic_order": "none"}, "notes_on_the_results": {"notes": ["By Löwdin's projections, B's p orbital along the axis of Vzz holds 0.67 electrons, and the two across it 0.72 each on average. These counts move charge from anions to cations, so they compare only between sites with like neighbours, and to about 0.03 electron. In our tests an imbalance of under 0.2 electron followed the gradient poorly.", "Where the asymmetry is near 1, Vzz's sign and axis say little."]}, "run_times": {"this_property": ["r²SCAN single point with electric field gradients (36 atoms, 84 k-points): 11 s on 16 vCPUs (AMD EPYC).", "r²SCAN single point (36 atoms, 84 k-points): 22 s on 16 vCPUs (AMD EPYC).", "Together these used 8.8 vCPU-minutes."]}}